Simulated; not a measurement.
{"fragment": "AlH(dmap)", "formula": "AlC5H13NO", "abbreviations": {"dmap": "1-dimethylamino-2-propoxide, C5H12NO"}, "face": "NiAl(110)", "about": "Part of a network of reactions for the thermal atomic layer deposition of NiAl on itself. The slab was cut from the crystal at rev-vdW-DF2's lattice (a = 2.881 Å), and is 6.2 Å thick, with its lowest 50% of atoms held and Al and Ni outermost. In rev-vdW-DF2 it had the lowest surface energy of 8 endings of 5 low-index faces that aren't polar, each in its smallest cell, at chemical potentials midway between those of the film's equilibria with its two neighbouring solids. In rev-vdW-DF2's tests of this slab with Cl, CO and an adatom, a finer k-mesh than the energies' moved an energy of adsorption by up to 0.02 eV (1.2%), a wider cell (where the site was the same) by 0.01 eV (1.1%), and more held layers by 0.04 eV (2.9%), where the percentages are of those energies' mean size.", "method": "Plane-wave PAW DFT. rev-vdW-DF2 made the structures and vibrations, from starts that learned potentials proposed, and r²SCAN+rVV10, optB88-vdW and RPBE are single points on those structures. optB88-vdW is close kin to rev-vdW-DF2, so their agreement shows little, and RPBE has no dispersion, so it binds large fragments too weakly. A star marks what is adsorbed. Each fragment is alone in its cell on a clean face, where a film that grows is crowded and rough. Energies are electronic, with no zero-point energy unless they say so. The slab is Al32Ni32, with its lowest 32 atoms held, in a cell of 0.94 nm² by 25 Å, with a dipole correction. Its k-mesh is 2×2 shifted for structures and 3×3 for energies, which are extrapolated from a Gaussian smearing of 0.2 eV. Each energy had a search for lower electronic states. rev-vdW-DF2's also tested for a magnet, and the other methods have spin only where it found one. Free molecules and solids were relaxed in rev-vdW-DF2 too, in cells and meshes of their own, and each method has one cutoff for them and the slab. Atoms count as bonded within 1.22 times the sum of their covalent radii plus 0.1 Å, and hollows of different stacking aren't told apart. Wavenumbers are with the slab held still, so by the reduced mass the stretch of a bond to one of its atoms is too low, by up to about half where that atom is much the lighter.", "search": "The learned potential PET-MAD relaxed 112 starts, which were made by docking it at random sites. It then tried 96 changes to the lowest. Another learned potential relaxed 144 more starts. DFT relaxed 5 of the proposed structures.", "known_errors": ["Against 9 binding energies of H, O and small molecules on Ru, Rh and Ir, derived from measurements, the mean absolute error was 0.33 eV (29% of the mean size) in rev-vdW-DF2, 0.49 (43%) in r²SCAN+rVV10, 0.33 (29%) in optB88-vdW and 0.29 (25%) in RPBE. In rev-vdW-DF2, all of them were too strong. RPBE's error is mostly that of NH₃ and two alkanes, which it binds too weakly or not at all. In rev-vdW-DF2, 7 differences between them of over 0.2 eV (0.61 on average) were 25% off, and 100% had the right sign. So rev-vdW-DF2 missed our pass mark (0.2 eV and 25%, with differences under 50% off and 85% right in sign). Trends between faces are barely tested. No measured case had a halogen, a precursor or a large ligand, or was on Mo or a compound.", "In all 26 whole reactions that were checked against tabulated enthalpies (of metal halides, carbonyls and RuO₄), all four methods put the way from the gaseous precursor to the film too far uphill, by a mean 1.6 to 1.9 eV a molecule (47% to 57% of the mean size). Their spread doesn't show this error, and how it's shared among the steps is unknown.", "A random 75 early fragments were searched again, about three times as hard and from another seed. In rev-vdW-DF2 that found a state over 0.1 eV lower (3% of a mean formation energy) in 6 of them, by at most 0.8 eV. The larger ones among them had had about 50 to 65 starts on PET-MAD, where later ones have 112."], "first_starts_that_became_something_else_on_PET-MAD": {"Al(dmap)* + H*": 12}, "formation_energy_eV": {"reaction": "Al(solid) + 5 CH4(g) + H2O(g) + NH3(g) → AlH(dmap)* + 6 H2(g)", "rev-vdW-DF2": 1.63, "r²SCAN+rVV10": 1.95, "optB88-vdW": 1.32, "RPBE": 4.12, "range": "2.80 eV, 124% of their mean size (0.63 eV without RPBE)", "signs": "agree"}, "in_rev-vdW-DF2": {"bonded": "Al to 2 Al and 1 Ni; O to 1 Al", "bonds_to_the_slab_Å": {"Al1–Ni(s)": [2.35], "Al1–Al(s)": [2.86, 3.03], "O8–Al(s)": [1.93]}, "own_bonds_Å": {"C2–C6": 1.52, "Al1–O8": 1.86, "C6–O8": 1.44, "C6–C9": 1.53, "Al1–N12": 2.14, "C9–N12": 1.49, "N12–C13": 1.48, "N12–C17": 1.48, "Al1–H21": 1.61}, "bader_charge_e": 0.37, "bader_charges_e": {"Al1": 2.08, "C2": 0.02, "C6": 0.47, "O8": -1.43, "C9": 0.28, "N12": -1.1, "C13": 0.28, "C17": 0.3}, "work_function_eV": {"clean": 4.89, "with_it": 3.13}, "d_band_centre_of_the_bonded_atoms_when_clean_eV": -1.53, "largest_move_of_a_slab_atom_Å": 0.21, "poses_and_their_eV_above_it_on_the_structures_mesh": [["Al to 2 Al and 1 Ni; O to 1 Al", 0.0], ["Al to 2 Al and 2 Ni; H to 1 Ni", 0.09], ["Al to 2 Al and 2 Ni; O to 1 Al; H to 1 Ni", 0.09], ["Al to 2 Al and 2 Ni; O to 1 Al", 0.1], ["Al to 2 Al and 2 Ni; O to 1 Al; H to 1 Ni", 0.12]], "structure_Å": "Al1 0.00 0.00 2.06; C2 -1.91 3.15 3.70; H3 -0.89 3.40 4.03; H4 -2.61 3.29 4.53; H5 -2.18 3.84 2.89; C6 -1.97 1.72 3.18; H7 -2.99 1.51 2.80; O8 -1.04 1.54 2.09; C9 -1.56 0.70 4.25; H10 -0.61 1.03 4.71; H11 -2.33 0.62 5.04; N12 -1.30 -0.63 3.63; C13 -2.58 -1.28 3.26; H14 -3.17 -0.62 2.60; H15 -3.18 -1.49 4.17; H16 -2.38 -2.21 2.72; C17 -0.58 -1.52 4.57; H18 0.37 -1.06 4.85; H19 -0.39 -2.48 4.07; H20 -1.19 -1.70 5.47; H21 1.27 0.05 3.05; Al(s) -1.34 1.71 0.19; Al(s) 2.08 -0.72 -0.03; Ni(s) -0.40 -0.71 -0.15"}, "run_times": ["a search for a fragment's poses with the learned potential PET-MAD (85 atoms): 765 s on 16 vCPUs (AMD EPYC).", "relaxations with a learned potential, and not DFT (85 atoms): 11 s on one shared H100.", "rev-vdW-DF2 relaxation of a slab, 6 runs (64 to 85 atoms): 23 to 218 s each on 16 vCPUs (AMD EPYC).", "rev-vdW-DF2 single point on a slab, with a search for lower electronic states, 4 runs (64 to 85 atoms): 12 to 314 s each on 16 vCPUs (AMD EPYC).", "r²SCAN+rVV10 single point on a slab, with a search for lower electronic states, 2 runs (64 to 85 atoms): 68 to 163 s each on 16 vCPUs (AMD EPYC).", "optB88-vdW single point on a slab, with a search for lower electronic states, 2 runs (64 to 85 atoms): 25 to 58 s each on 16 vCPUs (AMD EPYC).", "RPBE single point on a slab, with a search for lower electronic states, 2 runs (64 to 85 atoms): 17 to 41 s each on 16 vCPUs (AMD EPYC).", "rev-vdW-DF2 force constants of an adsorbate by finite differences in the DFT code, 4 runs (85 atoms): 413 to 592 s each on 16 vCPUs (AMD EPYC)."]}